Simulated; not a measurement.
{"material": "amorphous Al₆₂Ta₃₁Zr₇ oxide", "family": "optical oxide films and glasses", "design": {"base": "Al", "second": "Zr", "second_percent": 7, "third": "Ta", "third_percent": 31, "fourth": null, "fourth_percent": 0}, "nominal_atomic_percent": {"Al": 21.79, "O": 64.85, "Ta": 10.9, "Zr": 2.46}, "method": "One cell of this glass, which learned potentials quenched from the melt and DFT then relaxed. One cell's values scatter about the glass's. Springs kept the hot anions from pairing. So fast a quench leaves more disorder than a real glass has, and the composition may really crystallise or unmix. VASP then calculated the cells in r²SCAN+rVV10 at one k-point, without spin. A cell counts as relaxed if no force is over 0.15 eV/Å. A learned potential proposes how the ions follow a strain or a field, and directions in which it slides are pinned. That can leave one cell's modulus a fifth too high. The moduli are Voigt's averages, an upper bound. Neighbours are counted within 1.32 times the cation's usual distance to its three nearest anions, and their means are over the cations. The mean bond length averages each kind of bond's median. The formation energy is from the elements' crystals and molecules, whose runs had their own cutoff and k-meshes, with no correction. The electrons' responses are plain r²SCAN's. The spectrum is of independent electrons on a finer mesh, with the empty bands raised by HSE06's shift. Tauc's line is fitted where α is 30,000 to 200,000 per cm, and no gap is given where it ends well below the cells' lowest transitions. The index is at 633 nm, from ε∞ in a finite field, with that spectrum's dispersion.", "check_against_measurements": {"summary": "Against measurements on dense films and bulk glasses of oxides and oxynitrides, this method's mean error, and its root-mean-square error in a change, were: density 1% low and 5% (45 cases); Young's modulus 18% low and 21% (29 cases); index 1% high and 3% (34 cases); dielectric constant κ 3% low and 37% (76 cases); Tauc gap 13% low and 23% (31 cases, and 1 with no value). Over amorphous materials of all sorts, they were 1% high and 2% for 50 bond lengths, and 1% high and 13% for 53 coordination numbers. No formation energy or thermal conductivity was compared.", "properties": {"density": {"bar": "met", "least_change_taken_as_resolved": "12%"}, "Young's modulus": {"bar": "missed, with an error in a change of 21% (23% among films), against a bar of 11% and 64% for predicting no change", "least_change_taken_as_resolved": "26%"}, "refractive index": {"bar": "missed, with an error in a change of 4.1% among films, against a bar of 3.5% and 19% for predicting no change", "least_change_taken_as_resolved": "7%"}, "dielectric constant κ": {"bar": "missed, with an error in a change of 37% (45% among films), against a bar of 15% and 90% for predicting no change", "least_change_taken_as_resolved": "57%"}, "Tauc gap": {"bar": "missed, with an error in a change of 23%, against a bar of 9% and 39% for predicting no change", "least_change_taken_as_resolved": "26%"}, "mean bond length": {"bar": "missed, with an error in a change of 2.7% among films, against a bar of 2% and 22% for predicting no change", "least_change_taken_as_resolved": "4%"}, "mean coordination number": {"bar": "missed, with an error in a change of 13% (15% among films), against a bar of 10% and 69% for predicting no change", "least_change_taken_as_resolved": "17%"}}}, "atoms_in_the_cell": {"Al": 21, "O": 63, "Ta": 11, "Zr": 2}, "density_g_per_cm3": 5.549, "youngs_modulus_gpa": 137.329, "mean_coordination": 5.147, "mean_bond_length_angstrom": 1.907, "formation_energy_ev_per_atom": -3.179, "static_dielectric_constant": 12.418, "refractive_index": 1.911, "tauc_gap_ev": 4.938, "bulk_modulus_gpa": 112.031, "shear_modulus_gpa": 52.994, "electronic_dielectric_constant": 3.548, "hse06_gap_between_levels_at_gamma_ev": 5.07, "failures": [], "structure_from_the_learned_potential": {"cubic_cell_side_angstrom": 10.455, "positions_angstrom": {"Al": [[4.986, 8.097, 1.128], [0.914, 5.295, 9.327], [7.147, 3.551, 0.267], [1.686, 9.874, 5.727], [2.495, 7.329, 6.229], [8.335, 5.818, 4.321], [8.216, 8.245, 2.323], [6.279, 2.465, 3.25], [3.361, 7.288, 9.409], [8.016, 0.91, 1.58], [9.615, 9.539, 7.843], [0.439, 8.199, 4.06], [3.482, 4.096, 9.04], [5.703, 5.294, 2.099], [10.227, 9.199, 0.712], [4.517, 8.799, 6.911], [8.128, 1.54, 8.891], [6.54, 0.297, 6.82], [6.338, 3.492, 7.763], [3.057, 6.378, 2.993], [6.21, 5.934, 9.263]], "O": [[5.572, 9.677, 8.044], [0.497, 10.427, 7.033], [7.973, 10.437, 7.96], [8.105, 2.61, 7.293], [7.043, 8.575, 3.652], [9.97, 1.622, 9.133], [3.619, 3.411, 0.182], [8.848, 5.159, 2.677], [0.466, 5.02, 0.601], [3.146, 2.936, 7.713], [0.678, 4.951, 3.793], [2.608, 5.696, 9.331], [9.653, 1.676, 1.456], [4.495, 9.07, 2.664], [3.225, 8.942, 5.666], [7.335, 5.017, 8.068], [9.335, 7.368, 3.7], [6.762, 0.684, 2.879], [7.215, 2.61, 1.7], [3.07, 7.999, 7.858], [9.768, 7.518, 1.265], [1.377, 2.531, 1.327], [2.876, 8.287, 0.329], [6.446, 5.138, 0.502], [7.656, 0.451, 10.366], [5.053, 3.683, 2.621], [2.74, 3.639, 5.19], [6.868, 8.178, 1.087], [1.213, 10.155, 1.307], [9.071, 8.147, 6.947], [9.025, 9.807, 1.971], [7.467, 3.195, 4.44], [0.889, 9.95, 4.03], [2.657, 4.781, 2.381], [5.069, 7.22, 9.846], [7.432, 7.305, 8.818], [1.155, 3.526, 9.11], [2.638, 1.001, 6.164], [9.949, 1.822, 4.05], [0.982, 8.074, 5.684], [9.46, 5.194, 5.719], [5.074, 4.633, 8.631], [1.801, 5.72, 6.598], [6.724, 2.611, 9.317], [4.955, 9.695, 0.134], [3.713, 1.126, 1.513], [2.438, 0.616, 9.301], [4.495, 6.572, 1.969], [2.233, 1.877, 3.427], [5.578, 1.864, 7.01], [8.828, 3.819, 10.329], [6.492, 5.755, 3.623], [3.708, 6.405, 4.651], [9.863, 9.2, 9.513], [0.249, 2.847, 6.375], [7.808, 0.691, 5.51], [5.581, 9.742, 5.677], [5.319, 4.166, 6.058], [4.961, 1.692, 4.362], [7.361, 6.377, 5.738], [5.121, 7.113, 6.719], [1.474, 7.24, 2.925], [10.108, 5.971, 8.406]], "Ta": [[3.099, 10.262, 0.37], [10.442, 5.931, 2.195], [10.368, 2.886, 0.093], [0.978, 4.453, 5.546], [3.229, 3.057, 1.937], [5.748, 9.825, 3.786], [8.694, 2.284, 5.488], [3.977, 2.369, 5.872], [0.71, 1.103, 2.801], [5.477, 5.895, 5.388], [8.595, 6.41, 7.398]], "Zr": [[1.415, 1.727, 7.854], [6.79, 9.169, 9.604]]}}, "structure_relaxed_by_dft": {"cubic_cell_side_angstrom": 10.39, "positions_angstrom": {"Al": [[5.071, 8.081, 1.325], [0.712, 5.315, 9.154], [6.935, 3.464, 0.201], [1.734, 9.712, 5.739], [2.471, 7.092, 6.16], [8.205, 4.907, 4.113], [8.118, 8.341, 2.573], [6.179, 2.442, 3.233], [3.278, 7.223, 9.423], [8.003, 0.986, 1.625], [9.451, 9.582, 7.806], [0.629, 8.211, 3.909], [3.216, 4.12, 8.982], [5.623, 5.238, 2.07], [10.203, 9.085, 0.643], [4.582, 8.651, 6.92], [8.089, 1.783, 8.889], [6.484, 0.377, 6.882], [6.043, 3.626, 7.76], [2.994, 6.289, 3.084], [6.025, 5.961, 9.312]], "O": [[5.559, 9.596, 8.133], [0.561, 10.222, 7.066], [7.897, 0.165, 7.984], [8.222, 2.672, 7.278], [7.048, 8.592, 3.94], [10.076, 1.514, 9.051], [3.586, 3.406, 0.183], [9.075, 5.083, 2.573], [0.185, 4.814, 0.413], [3.144, 2.93, 7.605], [1.001, 5.481, 3.973], [2.383, 5.721, 9.404], [9.577, 1.821, 1.556], [4.55, 9.027, 2.829], [3.234, 8.757, 5.727], [7.13, 5.052, 8.124], [9.541, 7.503, 3.272], [6.764, 0.683, 2.853], [7.065, 2.68, 1.71], [3.322, 7.553, 7.728], [10.329, 7.336, 0.836], [1.425, 2.335, 1.103], [2.616, 8.443, 0.083], [6.378, 5.092, 0.504], [7.591, 0.657, 10.351], [4.869, 3.707, 2.654], [3.043, 3.637, 5.013], [6.891, 8.153, 1.255], [1.138, 10.157, 1.274], [8.779, 8.252, 6.88], [8.99, 9.738, 1.877], [7.406, 3.235, 4.328], [1.12, 9.959, 4.008], [2.3, 4.932, 2.074], [4.931, 7.206, 10.024], [7.26, 7.329, 8.913], [1.19, 3.551, 8.935], [2.681, 0.906, 6.099], [9.645, 1.372, 4.024], [0.99, 7.943, 5.589], [9.546, 4.17, 5.059], [4.8, 4.785, 8.603], [1.723, 5.446, 6.56], [6.394, 2.607, 9.184], [4.926, 9.695, 0.363], [3.439, 1.17, 1.907], [2.626, 0.689, 9.274], [4.458, 6.537, 2.094], [1.567, 2.587, 3.478], [5.56, 1.941, 6.974], [8.566, 3.314, 9.981], [6.543, 5.628, 3.519], [3.758, 6.301, 4.743], [9.46, 9.157, 9.483], [0.428, 2.553, 6.245], [7.565, 0.811, 5.492], [5.412, 9.837, 5.801], [5.387, 4.235, 6.079], [4.956, 1.604, 4.305], [7.692, 5.879, 5.619], [5.662, 7.224, 6.55], [1.725, 7.44, 2.764], [9.862, 5.937, 8.143]], "Ta": [[3.061, 10.256, 0.455], [0.257, 5.965, 2.087], [10.34, 2.867, 0.037], [1.166, 4.186, 5.296], [3.087, 3.105, 1.917], [5.737, 9.899, 3.941], [8.741, 2.305, 5.496], [3.988, 2.267, 5.883], [0.641, 1.118, 2.794], [5.629, 5.889, 5.291], [8.27, 6.544, 7.414]], "Zr": [[1.436, 1.648, 7.81], [6.836, 9.27, 9.677]]}}, "run_times": ["melt and quench on the learned potential PET-MAD-S 1.6 (with VASP's single points, to correct its pressure), 6 runs (97 to 102 atoms): 6,745 to 8,359 s each on 4 vCPUs (AMD EPYC).", "r²SCAN+rVV10 relaxation in VASP, 6 runs (97 to 102 atoms): 188 to 1,429 s each on 16 vCPUs (AMD EPYC, Intel Xeon).", "r²SCAN response to a field in VASP, 4 runs (97 to 100 atoms): 1,382 to 2,753 s each on 16 vCPUs (AMD EPYC).", "r²SCAN+rVV10 force constants in VASP, 4 runs (97 to 100 atoms): 483 to 793 s each on 16 vCPUs (AMD EPYC).", "r²SCAN+rVV10 elastic constants in VASP, 6 runs (97 to 102 atoms): 790 to 1,175 s each on 16 vCPUs (AMD EPYC, Intel Xeon).", "HSE06 levels in VASP, 4 runs (97 to 100 atoms): 114 to 159 s each on 16 vCPUs (Intel Xeon).", "r²SCAN optical spectrum in VASP, 4 runs (97 to 100 atoms): 430 to 544 s each on 16 vCPUs (AMD EPYC, Intel Xeon)."]}